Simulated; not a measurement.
{"formula": "Rb5LiNiSi2O8", "space_group": "C2/c", "property": "electric field gradients and quadrupole couplings", "method": {"name": "r²SCAN+U (U = 2.4 eV on Ni)", "program": "our DFT code", "known_error": "In our tests on 74 crystals, none a known magnet or with a U, 83 quadrupole couplings lay typically 10% from the measured ones, but small ones can be far off, and in four salts with nearly degenerate d orbitals Fe's Mössbauer splittings were mostly 1.6 to 3 times too large."}, "notes": ["The gradients are for atoms at rest. Vzz is the tensor's principal value of largest size. A coupling is the size of eQVzz/h, for the isotope's tabulated quadrupole moment Q (Stone, IAEA, INDC(NDS)-0833, 2021). A site's number counts its element's sites in the structure's order.", "The gradient at Ni is less sure than the known error says. In our repeats of gradients over 0.3 × 10²¹ V/m² that passed our other checks, our DFT code's and VASP's sizes differed by over a quarter at 17 of 48 sites of Ni and 12 of 44 of Ir, against 4% of all others.", "The remaining notes are on the crystal's structure and ground state.", "In a compound of low-spin Fe, Co or Ni without moments, the gap in r²SCAN+U can be too wide as well as too narrow."], "caution": "Some of these results are doubtful; see the notes after them.", "values": {"sites": {"Rb1": {"Vzz_1e21_V_per_m2": 5.74, "asymmetry": 0.09, "isotope": "87Rb", "quadrupole_coupling_size_MHz": 18.5, "highest_NQR_line_MHz": 9.28}, "Rb2": {"Vzz_1e21_V_per_m2": 7.42, "asymmetry": 0.79, "isotope": "87Rb", "quadrupole_coupling_size_MHz": 24.0, "highest_NQR_line_MHz": 13.2}, "Rb3": {"Vzz_1e21_V_per_m2": -5.17, "asymmetry": 0.47, "isotope": "87Rb", "quadrupole_coupling_size_MHz": 16.7, "highest_NQR_line_MHz": 8.64}, "Li": {"Vzz_1e21_V_per_m2": 0.147, "asymmetry": 0.26, "Vzz_axis": "at 71° to its shortest bond (to O)", "isotope": "7Li", "quadrupole_coupling_size_MHz": 0.142, "highest_NQR_line_MHz": 0.072}, "Ni": {"Vzz_1e21_V_per_m2": -23.8, "asymmetry": 0.05, "isotope": "61Ni", "quadrupole_coupling_size_MHz": 93.1, "highest_NQR_line_MHz": 46.5}, "Si": {"Vzz_1e21_V_per_m2": 2.62, "asymmetry": 0.28}, "O1": {"Vzz_1e21_V_per_m2": -5.76, "asymmetry": 0.98, "isotope": "17O", "quadrupole_coupling_size_MHz": 3.57, "highest_NQR_line_MHz": 0.947}, "O2": {"Vzz_1e21_V_per_m2": 3.42, "asymmetry": 0.78, "isotope": "17O", "quadrupole_coupling_size_MHz": 2.12, "highest_NQR_line_MHz": 0.58}, "O3": {"Vzz_1e21_V_per_m2": 3.64, "asymmetry": 0.64, "isotope": "17O", "quadrupole_coupling_size_MHz": 2.25, "highest_NQR_line_MHz": 0.633}, "O4": {"Vzz_1e21_V_per_m2": 5.56, "asymmetry": 0.89, "isotope": "17O", "quadrupole_coupling_size_MHz": 3.44, "highest_NQR_line_MHz": 0.927}}}, "structure": {"cell": {"a": 8.6, "b": 10.26, "c": 13.777, "beta": 101.47}, "sites": [["Rb", "4e", 0, 0.1323, 0.25], ["Rb", "8f", 0.1065, 0.352, 0.5723], ["Rb", "8f", 0.2251, 0.1839, 0.85], ["Li", "4e", 0, 0.4583, 0.25], ["Ni", "4a", 0, 0, 0], ["Si", "8f", 0.2484, 0.4692, 0.3694], ["O", "8f", 0.0694, 0.0898, 0.6211], ["O", "8f", 0.1115, 0.3598, 0.3671], ["O", "8f", 0.1953, 0.4438, 0.77], ["O", "8f", 0.216, 0.0562, 0.0269]], "relaxed_in": "r²SCAN+U (U = 2.4 eV on Ni)", "starting_structure": "a measured one from the Crystallography Open Database"}, "ground_state": {"method": "r²SCAN+U", "program": "our DFT code", "energy_above_hull_meV_per_atom": 19, "magnetic_order": "none"}, "notes_on_the_results": {"notes": ["Where the asymmetry is near 1, Vzz's sign and axis say little."]}, "run_times": {"this_property": ["Our DFT code, r²SCAN+U single point with electric field gradients (34 atoms, 72 k-points): 23 s on 16 vCPUs (AMD EPYC)."]}}